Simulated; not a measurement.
{"formula": "RbCd(CO3)F", "space_group": "P-6m2", "property": "spin–orbit splittings at the band edges", "method": {"name": "r²SCAN with spin–orbit coupling", "program": "dft", "known_error": "In our tests on 11 semiconductors with no atom heavier than tellurium, r²SCAN's split-off energies were typically 5% under the measured ones (in Carrier and Wei, arXiv:cond-mat/0403409), while its gaps are usually too narrow, and its spin splittings have had only one test against measurement (Sakano et al., arXiv:1205.3005)."}, "notes": ["The bands, and so the gap, were made self-consistent with spin–orbit coupling, with no atom moved.", "The remaining notes are on the crystal's structure and ground state.", "The gap of an oxide of Zn, Cd, In or tetravalent Sn in r²SCAN is often half the real one."], "caution": "The crystal's structure or ground state is in some doubt; see the notes after the results.", "values": {"r²SCAN_gap_without_the_coupling_eV": 2.43, "r²SCAN_gap_with_the_coupling_eV": 2.43, "valence_top_at": "A", "conduction_bottom_at": "Γ", "valence_spin_splitting_meV": 0, "valence_spin_splitting_coefficient_α_eV_Å": "under 0.05", "conduction_spin_splitting_meV": 0, "conduction_spin_splitting_coefficient_α_eV_Å": "under 0.05"}, "measured": ["Measured: optical gap 5.05 eV (powder, diffuse reflectance)."], "structure": {"cell": {"a": 5.086, "c": 4.561}, "sites": [["Rb", "1a", 0, 0, 0], ["Cd", "1d", "1/3", "2/3", 0.5], ["C", "1f", "2/3", "1/3", 0.5], ["O", "3k", 0.8122, 0.1878, 0.5], ["F", "1c", "1/3", "2/3", 0]], "relaxed_in": "r²SCAN", "starting_structure": "a calculated one from the Materials Cloud three-dimensional crystals database, as copied in the data set Massive Atomic Diversity"}, "ground_state": {"method": "r²SCAN", "program": "dft", "energy_above_hull_meV_per_atom": 43, "magnetic_order": "none"}, "notes_on_the_results": {"notes": ["Without the coupling, neither edge is a threefold level that lies clear of the other bands, so no split-off energy is given.", "Spins at the valence edge: the band's two branches lie within 1 meV of each other. Near A they have no splitting that is linear in k, or one with a coefficient under 0.05 eV Å.", "Spins at the conduction edge: the band's two branches lie within 1 meV of each other. Near Γ they have no splitting that is linear in k, or one with a coefficient under 0.05 eV Å.", "The remaining notes are on the crystal's structure and ground state.", "The crystal lies 43 meV per atom above another structure of this formula, a measured one (COD 4003214) in space group P-6c2."]}, "run_times": {"this_property": ["r²SCAN+SOC single point with band energies (7 atoms, 5×5×5 k-mesh, with a search for the band edges over many further k-points): 9 s on 16 vCPUs (AMD EPYC)."]}}